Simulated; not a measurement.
{"step": "Al(N(CH3)2)2F* → Al(N(CH3)2)2* + F*", "face": "RuAl(100)", "about": "Part of a network of reactions for the thermal atomic layer deposition of RuAl on itself. The slab was cut from the crystal at rev-vdW-DF2's lattice (a = 2.993 Å), and is 8.8 Å thick, with its lowest 57% of atoms held and Al outermost. In rev-vdW-DF2 it had the lowest surface energy of 8 endings of 5 low-index faces that aren't polar, each in its smallest cell, at chemical potentials midway between those of the film's equilibria with its two neighbouring solids. In rev-vdW-DF2's tests of this slab with Cl, CO and an adatom, a finer k-mesh than the energies' moved an energy of adsorption by up to 0.02 eV (0.9%), a wider cell (where the site was the same) by 0.02 eV (0.9%), and more held layers by 0.02 eV (1.2%), where the percentages are of those energies' mean size.", "method": "Plane-wave PAW DFT in our DFT code. rev-vdW-DF2 made the structures and vibrations, from starts that learned potentials proposed, and r²SCAN+rVV10, optB88-vdW and RPBE are single points on those structures. optB88-vdW is close kin to rev-vdW-DF2, so their agreement shows little, and RPBE has no dispersion, so it binds large fragments too weakly. A star marks what is adsorbed. Each fragment is alone in its cell on a clean face, where a film that grows is crowded and rough. Energies are electronic, with no zero-point energy unless they say so. The slab is Al48Ru36, with its lowest 48 atoms held, in a cell of 1.07 nm² by 25 Å, with a dipole correction. Its k-mesh is 2×2 shifted for structures and 3×3 for energies, which are extrapolated from a Gaussian smearing of 0.2 eV. Each energy had a search for lower electronic states. rev-vdW-DF2's also tested for a magnet, and the other methods have spin only where it found one. Wavenumbers are with the slab held still, so by the reduced mass the stretch of a bond to one of its atoms is too low, by up to about half where that atom is much the lighter. Reactants and products are each at their lowest found, and apart, from runs that aren't among those timed here. Free molecules and solids were relaxed in rev-vdW-DF2 too, in cells and meshes of their own, and each method has one cutoff for them and the slab. Atoms count as bonded within 1.22 times the sum of their covalent radii plus 0.1 Å, and hollows of different stacking aren't told apart.", "search": "The learned potential PET-MAD began 18 scans and 40 guesses with the bonds half made, and refined the lowest, which it also tried at 24 other places. Another learned potential climbed from 32 copies of the lowest tops. DFT tried 2 of the lowest paths, and a lower one may exist. Moves between sites and conformers are taken to be faster than the step. One calculator jumped between all these structures, which is the likely cause of any warning on its trajectory's energy.", "known_errors": ["Against 15 barriers of small molecules on Ru, Rh, Ir and NiAl, derived from measurements (three are those of functionals that match molecular beams, one of them RPBE), the mean absolute error was 0.41 eV (46% of the mean size) in rev-vdW-DF2, 0.50 (55%) in r²SCAN+rVV10, 0.35 (39%) in optB88-vdW and 0.16 (18%) in RPBE. On average rev-vdW-DF2 put the 7 from the gas 0.56 eV (77%) too low, the 5 splittings on the surface 0.29 eV (31%) too low and the 3 recombinations 0.28 eV (22%) too high. In rev-vdW-DF2, 29 differences between them of over 0.2 eV (0.87 on average) were 58% off, and 86% had the right sign. So rev-vdW-DF2 missed our pass mark (0.2 eV and 25%, with differences under 50% off and 85% right in sign). RPBE met it. Trends between faces are barely tested. No measured case had a halogen, a precursor or a large ligand, or was on Mo or a silicide.", "In all 26 whole reactions that were checked against tabulated enthalpies (of metal halides, carbonyls and RuO₄), all four methods put the way from the gaseous precursor to the film too far uphill, by a mean 1.6 to 1.9 eV a molecule (47% to 57% of the mean size). Their spread doesn't show this error, and how it's shared among the steps is unknown.", "A random 162 steps were searched again on PET-MAD alone, about three times as hard and from another seed. In rev-vdW-DF2 its top was over 0.1 eV lower (about 14% of a typical barrier) in 24, and that much higher in 11. Only 10 of the lower ones were converged saddles that lead to the products, and those were at most 0.5 eV lower.", "As a test of the program alone, VASP made r²SCAN+rVV10 single points on the same structures for 1099 steps of smaller fragments without spin. Its barriers differed from our DFT code's by a mean 0.004 eV (0.6% of their mean size), and by at most 0.03."], "outcome": "The top is a saddle that was converged on DFT's forces, with a negative curvature along its mode. DFT relaxations from its two sides gave the structures before and after it. Those could stop at 0.05 eV/Å, so either may be a shelf and no true minimum.", "top_above_the_reactants_eV": {"rev-vdW-DF2": 1.18, "r²SCAN+rVV10": 1.42, "optB88-vdW": 1.18, "RPBE": 1.07, "range": "0.35 eV, 29% of their mean size (0.24 eV without RPBE)"}, "top_above_the_free_molecule_eV": {"rev-vdW-DF2": -2.24, "r²SCAN+rVV10": -2.28, "optB88-vdW": -2.3, "RPBE": -0.86, "range": "1.44 eV, 75% of their mean size (0.06 eV without RPBE)", "signs": "agree"}, "reaction_energy_eV": {"rev-vdW-DF2": 0.89, "r²SCAN+rVV10": 1.19, "optB88-vdW": 0.89, "RPBE": 0.7, "range": "0.49 eV, 53% of their mean size (0.30 eV without RPBE)", "signs": "agree"}, "rates": {"about": "By transition-state theory, at kT/h over the highest in free energy of the top and the two sides, with no tunnelling, diffusion or count of equivalent paths. Where two fragments meet, a constant is per site, and is to be multiplied by both coverages. The adsorbate's atoms vibrate harmonically on a rigid slab, with imaginary modes and those under 50 cm⁻¹ raised to that, which understates the entropy of what is loosely bound.", "°C": [200, 300, 400], "forward": {"rev-vdW-DF2_zero_point_change_to_the_top_eV": -0.04, "rev-vdW-DF2_prefactor_over_the_top_at_300_°C_per_s": "1.8e+13", "log10_rate_constant_per_s": {"rev-vdW-DF2": [1.0, 3.2, 4.7], "r²SCAN+rVV10": [-1.5, 1.1, 2.9], "optB88-vdW": [1.1, 3.3, 4.8], "RPBE": [2.2, 4.2, 5.6], "range": [3.7, 3.1, 2.7], "range_without_RPBE": [2.6, 2.2, 1.9]}}, "backward": {"rev-vdW-DF2_zero_point_change_to_the_top_eV": 0.0, "rev-vdW-DF2_prefactor_over_the_top_at_300_°C_per_s": "2.9e+12", "log10_rate_constant_per_s": {"rev-vdW-DF2": [9.4, 9.9, 10.3], "r²SCAN+rVV10": [9.9, 10.4, 10.7], "optB88-vdW": [9.4, 9.9, 10.3], "RPBE": [8.6, 9.3, 9.7], "range": [1.3, 1.1, 1.0], "range_without_RPBE": [0.5, 0.5, 0.4]}}, "from_the_gas": {"about": "Of an ideal gas that is trapped at every collision, and then either leaves or takes this step, on 15 sites a nm².", "collisions_per_site_and_s_at_10_Pa": [7000.0, 6300.0, 5800.0], "log10_chance_per_collision": {"rev-vdW-DF2": [0.0, 0.0, 0.0], "r²SCAN+rVV10": [0.0, 0.0, 0.0], "optB88-vdW": [0.0, 0.0, 0.0], "RPBE": [0.0, -0.2, -0.8], "range": [0.0, 0.2, 0.8], "range_without_RPBE": [0.0, 0.0, 0.0]}}}, "in_rev-vdW-DF2": {"apart": {"Al(N(CH3)2)2F*": "Al to 4 Al and 1 Ru; N to 1 Al (×2); F to 1 Al", "Al(N(CH3)2)2*": "Al to 4 Al and 1 Ru; N to 1 Al (×2)", "F*": "F to 1 Al"}, "along_the_path": {"before": {"eV_against_the_top_on_the_structures_mesh": -1.2, "parting_Al1–F20_Å": 1.84, "bonded": "Al to 4 Al and 1 Ru; N to 1 Al (×2); F to 1 Al"}, "top": {"eV_against_the_top_on_the_structures_mesh": 0.0, "parting_Al1–F20_Å": 3.49, "bonded": "Al to 4 Al and 1 Ru; N to 1 Al (×2); F to 2 Al"}, "after": {"eV_against_the_top_on_the_structures_mesh": -0.44, "parting_Al1–F20_Å": 4.99, "bonded": "Al to 4 Al and 1 Ru; N to 1 Al (×2); F to 1 Al"}}, "at_the_top": {"bonds_to_the_slab_Å": {"Al1–Ru(s)": [2.43], "Al1–Al(s)": [2.64, 2.64, 2.67, 2.87], "N6–Al(s)": [2.16], "N15–Al(s)": [2.15], "F20–Al(s)": [1.9, 2.14]}, "own_bonds_Å": {"Al1–N6": 1.93, "C2–N6": 1.48, "N6–C7": 1.48, "Al1–N15": 1.93, "C11–N15": 1.48, "N15–C16": 1.48}, "bader_charge_e": -0.88, "bader_charges_e": {"Al1": 1.9, "C2": 0.29, "N6": -1.48, "C7": 0.28, "C11": 0.3, "N15": -1.49, "C16": 0.29, "F20": -0.96}, "work_function_eV": {"clean": 3.36, "with_it": 2.8}, "d_band_centre_of_the_bonded_atoms_when_clean_eV": -1.24, "largest_move_of_a_slab_atom_Å": 0.4, "wavenumbers_cm-1": "94i 83 99 103 110 121 141 179 186 199 216 238 244 246 249 263 277 342 344 383 412 414 513 569 898 899 1020 1021 1075 1076 1096 1100 1133 1134 1209 1211 1381 1382 1408 1412 1415 1416 1431 1433 1436 1447 1450 1454 2869 2876 2877 2881 2921 2925 2928 2932 2986 2990 2993 3061", "structure_Å": "Al1 0.00 0.00 1.56; C2 0.78 2.42 2.96; H3 1.71 2.20 2.42; H4 0.62 3.52 2.96; H5 0.87 2.09 4.00; N6 -0.37 1.75 2.30; C7 -1.58 2.06 3.08; H8 -2.46 1.56 2.66; H9 -1.75 3.15 3.09; H10 -1.46 1.73 4.13; C11 -0.97 -2.34 3.02; H12 -1.91 -2.10 2.50; H13 -0.89 -3.44 3.07; H14 -1.04 -1.96 4.05; N15 0.19 -1.77 2.31; C16 1.41 -2.08 3.07; H17 1.36 -1.70 4.10; H18 2.29 -1.64 2.57; H19 1.56 -3.18 3.11; F20 -3.48 0.14 1.57; Ru(s) -0.17 -0.06 -0.86; Al(s) -0.59 2.18 0.20; Al(s) 2.11 0.38 0.03; Al(s) -2.44 -0.45 0.11; Al(s) 0.28 -2.29 0.23; Al(s) -4.61 1.12 0.04"}}, "notes": ["No barrier was sought between the gas and its adsorbed state."], "run_times": ["a search for a fragment's poses with the learned potential PET-MAD (104 atoms): 618 s on 16 vCPUs (Intel Xeon).", "a search for a step's saddles with the learned potential PET-MAD (104 atoms): 1,688 s on 16 vCPUs (Intel Xeon).", "rev-vdW-DF2 search for a saddle and its ends in our DFT code, with the learned potential PET-MAD choosing the steps (104 atoms): 668 s on 16 vCPUs (AMD EPYC).", "rev-vdW-DF2 relaxation of a slab in our DFT code (84 atoms): 28 s on 16 vCPUs (AMD EPYC).", "rev-vdW-DF2 single point on a slab in our DFT code, with a search for lower electronic states, 3 runs (84 to 104 atoms): 19 to 535 s each on 16 vCPUs (AMD EPYC, Intel Xeon).", "r²SCAN+rVV10 single point on a slab in our DFT code, with a search for lower electronic states, 2 runs (84 to 104 atoms): 89 to 126 s each on 16 vCPUs (AMD EPYC).", "optB88-vdW single point on a slab in our DFT code, with a search for lower electronic states, 2 runs (84 to 104 atoms): 42 to 56 s each on 16 vCPUs (AMD EPYC).", "RPBE single point on a slab in our DFT code, with a search for lower electronic states, 2 runs (84 to 104 atoms): 21 to 28 s each on 16 vCPUs (AMD EPYC).", "searches for saddles and their ends with a learned potential, and not DFT (104 atoms): 8 s on one shared H100.", "rev-vdW-DF2 force constants of an adsorbate by finite differences in our DFT code, 4 runs (104 atoms): 344 to 787 s each on 16 vCPUs (AMD EPYC, Intel Xeon)."]}